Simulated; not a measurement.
{"series": "Loss of Br from SeBrZ as a radical, in the gas", "what_changes": "the ligand Z, which stays", "about": "These values are gathered from the members' own records, and the series may have further members that aren't given here. A pair of members is compared in the methods that have both. The methods disagree on it if two put it in opposite orders, each by more than any stated margin, and it's otherwise too close to tell if one is within that margin. Signs are counted likewise. A percentage is null where the mean size is within the margin. Agreement between methods doesn't show that they're right.", "quantities": [{"quantity": "the reaction's enthalpy at 298 K, in kJ/mol", "methods_and_checks": ["Single points, in Gaussian bases, on PBE0-D3(BJ) structures, with shared vibrational and spin–orbit terms. CCSD(T) is in a triple-zeta basis, with MP2's correction to quadruple zeta. A member may never have been made. The check that follows covers only the members that are marked as within it. On 36 measured main-group bond enthalpies (nearly all to H, halogens or alkyls, and none of them to Ga or In), ωB97M-V is off by a mean of 10 kJ/mol (3.1%), and passes the marks that were set beforehand."], "members": [{"member": "SeHBr (Z = H)", "note": "It's within the check.", "ωB97M-V": 196.1, "PBE0-D3(BJ)": 212.2, "r²SCAN-D4": 210.3, "ωB97M(2)": 206.5, "CCSD(T)": 201.1}, {"member": "SeMeBr (Z = Me)", "note": "It's within the check.", "ωB97M-V": 203.1, "PBE0-D3(BJ)": 218.3, "r²SCAN-D4": 217.1, "ωB97M(2)": 214.7, "CCSD(T)": 209.9}, {"member": "SeClBr (Z = Cl)", "note": "It's within the check.", "ωB97M-V": 188.1, "PBE0-D3(BJ)": 204.6, "r²SCAN-D4": 205.3, "ωB97M(2)": 198.9, "CCSD(T)": 194.0}, {"member": "SeBr2 (Z = Br)", "note": "It's within the check.", "ωB97M-V": 184.1, "PBE0-D3(BJ)": 200.1, "r²SCAN-D4": 200.3, "ωB97M(2)": 195.0, "CCSD(T)": 190.0}], "agreement": {"margin": 4.0, "all methods": {"on_each_member's_sign": {"agree": 4, "disagree": 0}, "on_each_pair's_order": {"agree": 5, "disagree": 0, "too_close_to_tell": 1}}, "PBE0-D3(BJ) against ωB97M-V": {"on_each_member's_sign": {"agree": 4, "disagree": 0}, "on_each_pair's_order": {"agree": 5, "disagree": 0, "too_close_to_tell": 1}, "mean_difference": 16.0, "mean_absolute_difference_as_percent_of_the_mean_size": 8.3, "mean_absolute_difference_in_changes_between_members_as_percent_of_their_mean_size": 6.2}, "r²SCAN-D4 against ωB97M-V": {"on_each_member's_sign": {"agree": 4, "disagree": 0}, "on_each_pair's_order": {"agree": 5, "disagree": 0, "too_close_to_tell": 1}, "mean_difference": 15.4, "mean_absolute_difference_as_percent_of_the_mean_size": 8.0, "mean_absolute_difference_in_changes_between_members_as_percent_of_their_mean_size": 17.8}, "ωB97M(2) against ωB97M-V": {"on_each_member's_sign": {"agree": 4, "disagree": 0}, "on_each_pair's_order": {"agree": 5, "disagree": 0, "too_close_to_tell": 1}, "mean_difference": 10.9, "mean_absolute_difference_as_percent_of_the_mean_size": 5.7, "mean_absolute_difference_in_changes_between_members_as_percent_of_their_mean_size": 5.7}, "CCSD(T) against ωB97M-V": {"on_each_member's_sign": {"agree": 4, "disagree": 0}, "on_each_pair's_order": {"agree": 5, "disagree": 0, "too_close_to_tell": 1}, "mean_difference": 5.9, "mean_absolute_difference_as_percent_of_the_mean_size": 3.1, "mean_absolute_difference_in_changes_between_members_as_percent_of_their_mean_size": 8.3}}}, {"quantity": "the length of the bond that breaks, in Å", "methods_and_checks": ["Relaxed in PBE0-D3(BJ), in the DFT code. On 33 measured gas-phase bond lengths, PBE0-D3(BJ) is off by a mean of 0.009 Å (0.5%), and passes the marks that were set beforehand."], "members": [{"member": "SeHBr (Z = H)", "PBE0-D3(BJ)": 2.31}, {"member": "SeMeBr (Z = Me)", "PBE0-D3(BJ)": 2.313}, {"member": "SeClBr (Z = Cl)", "PBE0-D3(BJ)": 2.297}, {"member": "SeBr2 (Z = Br)", "PBE0-D3(BJ)": 2.3}]}]}